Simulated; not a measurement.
{"formula": "Pr2O3", "space_group": "P-3m1", "property": "cell", "units": {"volume": "Å³ per atom", "a": "Å", "c": "Å"}, "notes": ["A calculated cell leaves out zero-point and thermal expansion, unless its method names them.", "The starting structure is a calculated one from the Materials Project, with 5 atoms in the primitive cell.", "A structure of 1926 has it in P321. This is the accepted one, in P-3m1.", "Our PAW files hold the 4f electrons of Pr in the core, as those of a trivalent ion, so its 4f moments and levels are left out unless a method treats that shell by name.", "A method without structure_from relaxed the crystal itself. Its time sums all of its runs on this crystal, with any search of magnetic orders. A method with structure_from starts from that ground state, whose runs its time leaves out, and so does one with relaxed_again_from, which then relaxes the crystal by its own method. Runs on elements and free atoms, which many crystals share, are mostly left out too. Machines differ, so like runs' times can differ severalfold. K-points are counted before symmetry."], "calculated": {"learned potentials": [{"method": "MACE-MPA-0 (a learned potential that was trained on PBE), at its own relaxed structure and not DFT's", "program": "UPET 0.3.1; MACE 0.3.16; ASE 3.30", "calculation": "a look by learned potentials", "values": {"volume": 16.05}, "vCPU_hours": 0.16, "longest_run": "The learned potentials MACE-MPA-0, PET-MAD, PET-OMat and PET-OMATPES, relaxation in each (8 atoms): 48 s on 4 vCPUs (AMD EPYC)", "time_is_shared_with": ["PET-OMat"]}, {"method": "PET-OMat (a learned potential that was trained on PBE), at its own relaxed structure and not DFT's", "program": "UPET 0.3.1; MACE 0.3.16; ASE 3.30", "calculation": "a look by learned potentials", "values": {"volume": 16.13}, "vCPU_hours": 0.16, "longest_run": "The learned potentials MACE-MPA-0, PET-MAD, PET-OMat and PET-OMATPES, relaxation in each (8 atoms): 48 s on 4 vCPUs (AMD EPYC)", "time_is_shared_with": ["MACE-MPA-0"]}], "the local density approximation": [{"method": "LDA", "program": "our DFT code", "values": {"volume": 15.23, "a": 3.847, "c": 5.941}, "vCPU_hours": 0.024, "longest_run": "Our DFT code, LDA relaxation (5 atoms, 144 k-points, 7 steps): 8 s on 4 vCPUs (AMD EPYC)"}], "GGAs": [{"method": "AM05", "program": "VASP 6.6.1", "values": {"volume": 15.61, "a": 3.866, "c": 6.029}}, {"method": "BLYP", "program": "our DFT code", "values": {"volume": 16.88, "a": 3.94, "c": 6.277}, "vCPU_hours": 0.036, "longest_run": "Our DFT code, BLYP relaxation (5 atoms, 144 k-points, 9 steps): 16 s on 4 vCPUs (AMD EPYC)"}, {"method": "PBE", "program": "VASP 6.6.1", "values": {"volume": 16.14, "a": 3.897, "c": 6.134}}, {"method": "PBE", "program": "our DFT code", "values": {"volume": 16.26, "a": 3.907, "c": 6.15}, "vCPU_hours": 0.02, "longest_run": "Our DFT code, PBE relaxation (5 atoms, 144 k-points, 7 steps): 6 s on 4 vCPUs (AMD EPYC)"}, {"method": "PBEsol", "program": "our DFT code", "values": {"volume": 15.63, "a": 3.872, "c": 6.021}, "vCPU_hours": 0.032, "longest_run": "Our DFT code, PBEsol relaxation (5 atoms, 144 k-points, 6 steps): 12 s on 4 vCPUs (Intel Xeon)"}, {"method": "PBEsol", "program": "VASP 6.6.1", "values": {"volume": 15.53, "a": 3.864, "c": 6.006}}, {"method": "revPBE", "program": "our DFT code", "values": {"volume": 16.59, "a": 3.925, "c": 6.216}, "vCPU_hours": 0.026, "longest_run": "Our DFT code, revPBE relaxation (5 atoms, 144 k-points, 7 steps): 6 s on 4 vCPUs (AMD EPYC)"}, {"method": "RPBE", "program": "our DFT code", "values": {"volume": 16.71, "a": 3.932, "c": 6.241}, "vCPU_hours": 0.02, "longest_run": "Our DFT code, RPBE relaxation (5 atoms, 144 k-points, 7 steps): 6 s on 4 vCPUs (AMD EPYC)"}], "GGAs with dispersion forces": [{"method": "BEEF-vdW", "program": "VASP 6.6.1", "values": {"volume": 16.36, "a": 3.909, "c": 6.181}}, {"method": "optB86b-vdW", "program": "VASP 6.6.1", "values": {"volume": 15.82, "a": 3.886, "c": 6.049}}, {"method": "optB88-vdW", "program": "VASP 6.6.1", "values": {"volume": 16.01, "a": 3.896, "c": 6.093}}, {"method": "PBE+D3", "program": "our DFT code", "values": {"volume": 15.92, "a": 3.889, "c": 6.078}, "vCPU_hours": 0.03, "longest_run": "Our DFT code, PBE+D3 relaxation (5 atoms, 144 k-points, 6 steps): 14 s on 4 vCPUs (Intel Xeon)"}, {"method": "rev-vdW-DF2", "program": "VASP 6.6.1", "values": {"volume": 15.86, "a": 3.887, "c": 6.061}}, {"method": "revPBE+D3", "program": "our DFT code", "values": {"volume": 15.95, "a": 3.892, "c": 6.08}, "vCPU_hours": 0.029, "longest_run": "Our DFT code, revPBE+D3 relaxation (5 atoms, 144 k-points, 6 steps): 13 s on 4 vCPUs (Intel Xeon)"}, {"method": "rVV10", "program": "VASP 6.6.1", "values": {"volume": 16.36, "a": 3.917, "c": 6.158}}, {"method": "vdW-DF-cx", "program": "VASP 6.6.1", "values": {"volume": 15.64, "a": 3.877, "c": 6.01}}, {"method": "vdW-DF2", "program": "VASP 6.6.1", "values": {"volume": 17.09, "a": 3.958, "c": 6.298}}, {"method": "vdW-DF3-opt2", "program": "VASP 6.6.1", "values": {"volume": 15.79, "a": 3.883, "c": 6.045}}], "meta-GGAs": [{"method": "LAK", "program": "VASP 6.6.1", "values": {"volume": 16.42, "a": 3.912, "c": 6.194}}, {"method": "MS2", "program": "VASP 6.6.1", "values": {"volume": 15.64, "a": 3.867, "c": 6.039}}, {"method": "revTPSS", "program": "VASP 6.6.1", "values": {"volume": 15.81, "a": 3.891, "c": 6.03}}, {"method": "r²SCAN", "program": "our DFT code", "values": {"volume": 16.0, "a": 3.895, "c": 6.087}, "vCPU_hours": 0.038, "longest_run": "Our DFT code, r²SCAN relaxation (5 atoms, 144 k-points, 7 steps): 11 s on 4 vCPUs (AMD EPYC)"}, {"method": "r²SCAN", "program": "VASP 6.6.1", "values": {"volume": 15.92, "a": 3.89, "c": 6.074}}, {"method": "r²SCAN+D3", "program": "our DFT code", "values": {"volume": 15.84, "a": 3.888, "c": 6.05}, "vCPU_hours": 0.03, "longest_run": "Our DFT code, r²SCAN+D3 relaxation (5 atoms, 144 k-points, 6 steps): 9 s on 4 vCPUs (AMD EPYC)"}, {"method": "r²SCAN+D4", "program": "our DFT code", "values": {"volume": 15.88, "a": 3.89, "c": 6.062}, "vCPU_hours": 0.044, "longest_run": "Our DFT code, r²SCAN+D4 relaxation (5 atoms, 144 k-points, 7 steps): 24 s on 4 vCPUs (Intel Xeon)"}, {"method": "r²SCAN+rVV10", "program": "our DFT code", "values": {"volume": 15.82, "a": 3.888, "c": 6.041}, "vCPU_hours": 0.048, "longest_run": "Our DFT code, r²SCAN+rVV10 relaxation (5 atoms, 144 k-points, 7 steps): 16 s on 4 vCPUs (AMD EPYC)"}, {"method": "SCAN", "program": "VASP 6.6.1", "values": {"volume": 15.79, "a": 3.879, "c": 6.06}}], "hybrid functionals": [{"method": "B3LYP", "program": "our DFT code", "values": {"volume": 16.46, "a": 3.912, "c": 6.208}, "vCPU_hours": 0.22, "longest_run": "Our DFT code, B3LYP relaxation (5 atoms, 48 k-points, 7 steps): 29 s on 16 vCPUs (AMD EPYC)"}, {"method": "HSE06", "program": "our DFT code", "values": {"volume": 15.9, "a": 3.884, "c": 6.086}, "vCPU_hours": 0.21, "longest_run": "Our DFT code, HSE06 single point with band energies (5 atoms, 75 k-points, bands at 6 k-points): 19 s on 16 vCPUs (Intel Xeon)"}, {"method": "HSE06+D3", "program": "our DFT code", "values": {"volume": 15.44, "a": 3.859, "c": 5.984}, "vCPU_hours": 0.33, "longest_run": "Our DFT code, HSE06+D3 relaxation (5 atoms, 48 k-points, 6 steps): 44 s on 16 vCPUs (AMD EPYC)"}, {"method": "HSEsol", "program": "our DFT code", "values": {"volume": 15.5, "a": 3.859, "c": 6.008}, "vCPU_hours": 0.25, "longest_run": "Our DFT code, HSEsol relaxation (5 atoms, 48 k-points, 6 steps): 31 s on 16 vCPUs (Intel Xeon)"}, {"method": "PBE0", "program": "our DFT code", "values": {"volume": 15.91, "a": 3.885, "c": 6.085}, "vCPU_hours": 0.4, "longest_run": "Our DFT code, PBE0 relaxation (5 atoms, 48 k-points, 5 steps): 47 s on 16 vCPUs (AMD EPYC)"}, {"method": "r²SCAN0", "program": "our DFT code", "values": {"volume": 15.81, "a": 3.881, "c": 6.06}, "vCPU_hours": 0.24, "longest_run": "Our DFT code, r²SCAN0 relaxation (5 atoms, 48 k-points, 6 steps): 26 s on 16 vCPUs (AMD EPYC)"}, {"method": "r²SCANh", "program": "our DFT code", "values": {"volume": 15.92, "a": 3.889, "c": 6.076}, "vCPU_hours": 0.19, "longest_run": "Our DFT code, r²SCANh relaxation (5 atoms, 48 k-points, 6 steps): 20 s on 16 vCPUs (AMD EPYC)"}]}, "without_a_value": [{"methods": ["HSE06 in VASP"], "why": "Our set-up doesn't run it."}, {"methods": ["r²SCAN in ABINIT"], "why": "Our set-up doesn't run it."}, {"methods": ["r²SCAN-L in VASP"], "why": "Our set-up doesn't run it."}, {"methods": ["OFR2 in VASP"], "why": "Our set-up doesn't run it."}]}